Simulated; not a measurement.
{"material": "amorphous Ho₂O₃ on monolayer MoS₂", "family": "amorphous insulators on monolayer channels", "design": {"channel": "MoS2", "host": "Ho", "guest": null, "share": 0.3, "nitrogen": 0}, "what": "one periodic stack of amorphous Ho₂O₃ and monolayer MoS₂, with two interfaces", "formula": "Ho42Mo12H8O67S24", "method": "A stack is periodic, with one perfect trigonal prismatic sheet of 12 formula units between the two faces of a film of the insulator. The film was melted and quenched alone by the learned potential PET-MAD, with every mass set to 25 u, and four hydrogens on each face, which extra anions balance (two H₂O in an oxide). Restraints kept it within 21 Å, the anions apart, and each hydrogen on an anion near its face. That potential, with D3's dispersion, laid the sheet on the film and set the stack's height. Then r²SCAN+rVV10 relaxed its atoms for up to about eight steps at Γ, and r²SCAN at one other k-point lined up the sheet and the film's middle by the potentials at their atoms. The insulator's edges are medians over 6 cells of the glass alone, which PET-MAD quenched and r²SCAN relaxed. They are from PBE0 with 1/ε∞ of exact exchange, in one snapshot of PET-MAD's zero-point and 300 K vibrations. The sheet is cut from the 2H crystal, as r²SCAN+rVV10 relaxes that. Its edges are the free sheet's in HSE06, each moved as spin–orbit coupling moves r²SCAN's. The code is our DFT code, but for the crystal, the spin–orbit shifts and the glass's ε∞, which are VASP's.", "check_against_measurements": {"summary": "This method failed its check, against 20 barriers for holes by photoemission on MoS₂ and WS₂ of one or more layers. A change of insulator was 1.31 eV off (root mean square), where 0.5 was allowed and predicting no change gives 1.28. The values were 1.0 eV off, and the worst, one each of TiO₂ and ZnO, 2.5 eV. Three changes of channel on silica were 0.95 eV off, against 0.57. Six conduction edges by internal photoemission were from 0.4 eV too low to 1.4 eV too high. These figures are from before hydrogen was tethered to the anions in the melt. The channel's gap, which the barrier for electrons subtracts, is unchecked, as are the density, the permittivity and the bonds.", "properties": {}}, "known_limit": "Where our DFT code holds a lanthanide's 4f shell in the core, it uses pslibrary's PAW files with an added f projector. That projector was set by agreement with VASP, so a repeat in VASP isn't wholly independent.", "caveats": ["The barriers rest on the dipoles of the film's faces, which the potential and the assumed amount of hydrogen set, and the standard errors leave that out. The potential feels no long-range field, and nothing keeps a film unpolarised. So a stack's barriers are for the film's middle, between faces whose own can differ by 2 eV. An insulator that is grown on a sheet may meet it quite differently, and its screening of the sheet's gap isn't included.", "A stack has a gap if r²SCAN gives it over 0.3 eV at its one k-point. The others are averaged in, and the mean is unsound if they are the majority.", "The learned potential treated Ho as Y. DFT has Ho with its 4f shell in the core, so the edges leave out any 4f levels.", "By our own rule, a cell is partly crystallised if its cations' strongest Bragg peak is over half a perfect crystal's. Glassy ones have 0.15 to 0.4 of it, and some lie between.", "The hybrid's gaps of these glasses can miss those of real films by about 2 eV either way. Silica's is 9.9 eV against a measured 8.9 (Afanas'ev and Stesmans, 2000).", "The quick quench leaves defects in some films, such as molecules of water, or silicon with under four anions."], "this_stack": {"electron_barrier_ev": 3.335, "hole_barrier_ev": -0.18, "r2scan_gap_at_one_k_point_ev": 0.95}, "mean_of_all_stacks": {"electron_barrier_ev": 3.129, "hole_barrier_ev": 0.026, "percent_with_a_gap": 100.0}, "partly_crystallised": false, "strongest_bragg_peak_of_the_cations": 0.388, "closest_pair_across_without_hydrogen": {"atoms": "S–O", "angstrom": 2.85}, "hydrogens_on_no_anion": 0, "oxygens_with_two_or_more_hydrogens": 0, "quench_ps": 15.6, "structure_from_learned_potential": {"lattice_angstrom": [[11.0, 0.0, 0.0], [-5.5, 9.526, 0.0], [0.0, 0.0, 23.718]], "sites_fractional": [["Mo", 0.1679, 0.6667, 0.0631], ["S", 0.838, 0.3362, 0.998], ["S", 0.8362, 0.3362, 0.1285], ["Mo", 0.3342, 0.9991, 0.0644], ["S", 0.0015, 0.6673, 0.9965], ["S", 0.9978, 0.6689, 0.1264], ["Mo", 0.1681, 0.1688, 0.0629], ["S", 0.8339, 0.834, 0.9956], ["S", 0.8322, 0.8312, 0.1259], ["Mo", 0.3352, 0.4999, 0.0625], ["S", 0.0013, 0.1676, 0.9967], ["S", 0.0009, 0.1673, 0.1281], ["Mo", 0.501, 0.8329, 0.0635], ["S", 0.1682, 0.5006, 0.9971], ["S", 0.1686, 0.4988, 0.1278], ["Mo", 0.499, 0.3327, 0.0629], ["S", 0.1705, 0.0021, 0.9983], ["S", 0.1652, 0.0003, 0.1281], ["Mo", 0.6657, 0.6649, 0.0611], ["S", 0.3344, 0.3335, 0.9971], ["S", 0.3343, 0.3343, 0.1289], ["Mo", 0.8342, 0.0006, 0.0621], ["S", 0.4997, 0.6676, 0.9967], ["S", 0.5017, 0.6664, 0.1284], ["Mo", 0.6686, 0.1672, 0.0634], ["S", 0.335, 0.8339, 0.9982], ["S", 0.3351, 0.8323, 0.1297], ["Mo", 0.8334, 0.5004, 0.062], ["S", 0.4989, 0.1649, 0.999], ["S", 0.5012, 0.1676, 0.1294], ["Mo", 0.0, 0.8343, 0.0612], ["S", 0.6659, 0.4974, 0.9962], ["S", 0.6659, 0.4987, 0.1268], ["Mo", 0.0022, 0.3339, 0.0628], ["S", 0.6656, 0.9984, 0.9978], ["S", 0.6685, 0.0005, 0.129], ["Ho", 0.0058, 0.083, 0.342], ["O", 0.1802, 0.0857, 0.527], ["Ho", 0.6693, 0.7221, 0.5727], ["O", 0.5908, 0.603, 0.3459], ["Ho", 0.276, 0.6031, 0.4056], ["Ho", 0.5005, 0.808, 0.6763], ["O", 0.4587, 0.3537, 0.4929], ["Ho", 0.5931, 0.3349, 0.7935], ["Ho", 0.5996, 0.2983, 0.5368], ["O", 0.1647, 0.3582, 0.5589], ["Ho", 0.3671, 0.4314, 0.315], ["Ho", 0.0126, 0.4535, 0.3066], ["Ho", 0.5515, 0.1504, 0.679], ["O", 0.54, 0.4982, 0.7773], ["Ho", 0.0639, 0.3163, 0.4785], ["Ho", 0.3324, 0.1121, 0.2934], ["O", 0.929, 0.6641, 0.6984], ["O", 0.207, 0.2153, 0.3038], ["O", 0.6106, 0.4897, 0.5951], ["O", 0.4641, 0.021, 0.3176], ["Ho", 0.1628, 0.7628, 0.6676], ["Ho", 0.1645, 0.4593, 0.6421], ["O", 0.4372, 0.0914, 0.4933], ["Ho", 0.2804, 0.1832, 0.4492], ["Ho", 0.0286, 0.6229, 0.5287], ["O", 0.2634, 0.646, 0.7061], ["O", 0.0693, 0.1491, 0.4293], ["Ho", 0.389, 0.7315, 0.5341], ["O", 0.3043, 0.3678, 0.6658], ["O", 0.1, 0.9741, 0.866], ["Ho", 0.9501, 0.6616, 0.789], ["O", 0.9114, 0.1936, 0.8199], ["O", 0.7531, 0.6388, 0.246], ["O", 0.0983, 0.6233, 0.2369], ["O", 0.9987, 0.0561, 0.7319], ["Ho", 0.8989, 0.8513, 0.6788], ["O", 0.3949, 0.9343, 0.656], ["O", 0.6553, 0.3893, 0.7015], ["O", 0.4103, 0.2046, 0.6164], ["Ho", 0.6136, 0.7033, 0.8129], ["O", 0.1824, 0.5706, 0.4879], ["Ho", 0.8594, 0.1641, 0.7277], ["O", 0.8464, 0.1654, 0.4972], ["Ho", 0.5733, 0.5525, 0.4401], ["Ho", 0.8132, 0.4975, 0.6335], ["O", 0.7801, 0.3218, 0.3238], ["O", 0.3922, 0.9064, 0.8453], ["O", 0.8858, 0.7048, 0.5787], ["O", 0.2176, 0.9076, 0.2537], ["O", 0.1267, 0.9448, 0.6434], ["Ho", 0.7, 0.4714, 0.319], ["O", 0.4934, 0.3336, 0.2853], ["O", 0.4865, 0.6014, 0.513], ["Ho", 0.2876, 0.7004, 0.7988], ["Ho", 0.7958, 0.3301, 0.4233], ["O", 0.7276, 0.9039, 0.86], ["Ho", 0.7978, 0.109, 0.5913], ["O", 0.6969, 0.249, 0.607], ["Ho", 0.685, 0.0872, 0.3148], ["O", 0.9476, 0.616, 0.3227], ["Ho", 0.3013, 0.0065, 0.5712], ["Ho", 0.9703, 0.9008, 0.5251], ["Ho", 0.5302, 0.4936, 0.687], ["Ho", 0.4203, 0.9769, 0.4118], ["Ho", 0.6141, 0.0094, 0.8325], ["O", 0.0733, 0.5568, 0.8273], ["O", 0.9648, 0.2698, 0.6561], ["O", 0.5274, 0.8142, 0.7687], ["O", 0.6762, 0.4355, 0.4094], ["O", 0.7942, 0.4669, 0.8316], ["O", 0.9344, 0.2163, 0.2819], ["O", 0.8224, 0.4261, 0.5087], ["O", 0.2329, 0.7847, 0.5678], ["Ho", 0.225, 0.1495, 0.6845], ["Ho", 0.6994, 0.9543, 0.4572], ["O", 0.0539, 0.7916, 0.4727], ["O", 0.8662, 0.9456, 0.5972], ["O", 0.4609, 0.8073, 0.4425], ["O", 0.2626, 0.5594, 0.3091], ["O", 0.4003, 0.6177, 0.8552], ["O", 0.9133, 0.9495, 0.2445], ["Ho", 0.9063, 0.3679, 0.862], ["O", 0.7619, 0.7951, 0.4793], ["O", 0.565, 0.8614, 0.2716], ["O", 0.0254, 0.4171, 0.3979], ["O", 0.3397, 0.4329, 0.4067], ["O", 0.6878, 0.1923, 0.8915], ["Ho", 0.0678, 0.7952, 0.3845], ["O", 0.033, 0.553, 0.6185], ["O", 0.6493, 0.1071, 0.4076], ["Ho", 0.2894, 0.0113, 0.8154], ["O", 0.6112, 0.9026, 0.5513], ["O", 0.6871, 0.026, 0.6736], ["O", 0.439, 0.2087, 0.8618], ["O", 0.2515, 0.7722, 0.3666], ["Ho", 0.3359, 0.7959, 0.2792], ["O", 0.255, 0.0322, 0.383], ["O", 0.8446, 0.7896, 0.7856], ["O", 0.4124, 0.6266, 0.6126], ["O", 0.9521, 0.8617, 0.3325], ["O", 0.3779, 0.1577, 0.7438], ["Ho", 0.7124, 0.8, 0.2999], ["O", 0.6617, 0.1703, 0.7658], ["O", 0.7727, 0.9722, 0.3612], ["O", 0.6639, 0.724, 0.6718], ["Ho", 0.995, 0.7751, 0.2517], ["Ho", 0.9339, 0.9985, 0.8248], ["Ho", 0.378, 0.4058, 0.5679], ["O", 0.1705, 0.8177, 0.7652], ["H", 0.7005, 0.6007, 0.2118], ["H", 0.903, 0.9862, 0.2093], ["H", 0.1193, 0.5996, 0.2006], ["H", 0.9683, 0.1948, 0.2481], ["H", 0.1185, 0.9834, 0.906], ["H", 0.358, 0.5371, 0.8789], ["H", 0.6643, 0.1714, 0.9305], ["H", 0.4906, 0.2031, 0.8935]]}, "structure_after_r2scan": {"lattice_angstrom": [[11.0, 0.0, 0.0], [-5.5, 9.526, 0.0], [0.0, 0.0, 23.718]], "sites_fractional": [["Mo", 0.1338, 0.6632, 0.0639], ["S", 0.8006, 0.3319, 0.9994], ["S", 0.8017, 0.3305, 0.1308], ["Mo", 0.3004, 0.995, 0.0651], ["S", 0.9664, 0.6627, 0.998], ["S", 0.9671, 0.6655, 0.1298], ["Mo", 0.1335, 0.1633, 0.0636], ["S", 0.8004, 0.8296, 0.9965], ["S", 0.797, 0.8277, 0.128], ["Mo", 0.3013, 0.4961, 0.0625], ["S", 0.9666, 0.1631, 0.9971], ["S", 0.9657, 0.1619, 0.1291], ["Mo", 0.4673, 0.8292, 0.0636], ["S", 0.133, 0.4965, 0.9973], ["S", 0.1353, 0.4945, 0.1281], ["Mo", 0.4661, 0.3285, 0.0641], ["S", 0.1351, 0.9964, 0.9991], ["S", 0.1327, 0.9965, 0.1301], ["Mo", 0.6324, 0.6622, 0.0622], ["S", 0.3008, 0.3285, 0.9973], ["S", 0.2998, 0.33, 0.1295], ["Mo", 0.7992, 0.9956, 0.0627], ["S", 0.4667, 0.6636, 0.9964], ["S", 0.467, 0.6619, 0.129], ["Mo", 0.6348, 0.163, 0.0647], ["S", 0.2999, 0.8297, 0.998], ["S", 0.3016, 0.8282, 0.1302], ["Mo", 0.8003, 0.4971, 0.0648], ["S", 0.4674, 0.1612, 0.9995], ["S", 0.467, 0.1627, 0.1308], ["Mo", 0.966, 0.8299, 0.0634], ["S", 0.6333, 0.494, 0.9976], ["S", 0.6314, 0.4963, 0.129], ["Mo", 0.9665, 0.3294, 0.0636], ["S", 0.6326, 0.9967, 0.9976], ["S", 0.6343, 0.9952, 0.1299], ["Ho", 0.0164, 0.0867, 0.3456], ["O", 0.1895, 0.0845, 0.5294], ["Ho", 0.6768, 0.724, 0.5736], ["O", 0.6006, 0.6041, 0.3474], ["Ho", 0.2881, 0.6077, 0.4073], ["Ho", 0.5058, 0.8141, 0.6721], ["O", 0.4638, 0.3546, 0.4931], ["Ho", 0.5994, 0.3448, 0.7887], ["Ho", 0.6038, 0.301, 0.5394], ["O", 0.1758, 0.3681, 0.5582], ["Ho", 0.3749, 0.434, 0.3177], ["Ho", 0.02, 0.4574, 0.312], ["Ho", 0.5677, 0.1544, 0.6779], ["O", 0.5377, 0.4964, 0.7729], ["Ho", 0.0717, 0.3193, 0.4787], ["Ho", 0.3416, 0.1141, 0.2994], ["O", 0.9425, 0.6586, 0.6978], ["O", 0.2161, 0.2178, 0.3061], ["O", 0.6187, 0.4911, 0.5942], ["O", 0.4733, 0.0216, 0.3218], ["Ho", 0.1719, 0.7594, 0.6655], ["Ho", 0.1694, 0.4534, 0.642], ["O", 0.4456, 0.0946, 0.4943], ["Ho", 0.2873, 0.1798, 0.453], ["Ho", 0.0409, 0.6198, 0.5295], ["O", 0.2775, 0.6486, 0.702], ["O", 0.0853, 0.16, 0.4299], ["Ho", 0.3989, 0.7291, 0.5343], ["O", 0.3085, 0.3597, 0.6624], ["O", 0.1185, 0.9755, 0.8643], ["Ho", 0.9638, 0.6624, 0.7869], ["O", 0.9489, 0.1902, 0.8097], ["O", 0.7675, 0.6405, 0.2486], ["O", 0.1014, 0.6271, 0.241], ["O", 0.0199, 0.0485, 0.7266], ["Ho", 0.911, 0.842, 0.6773], ["O", 0.4013, 0.9401, 0.655], ["O", 0.659, 0.3901, 0.699], ["O", 0.4258, 0.2029, 0.6157], ["Ho", 0.6342, 0.7188, 0.7901], ["O", 0.1926, 0.5742, 0.4881], ["Ho", 0.8729, 0.142, 0.7223], ["O", 0.8561, 0.1666, 0.4977], ["Ho", 0.577, 0.5484, 0.4405], ["Ho", 0.8221, 0.4977, 0.6326], ["O", 0.789, 0.3244, 0.3278], ["O", 0.402, 0.9039, 0.8451], ["O", 0.8901, 0.7075, 0.5866], ["O", 0.2295, 0.9134, 0.2565], ["O", 0.1353, 0.941, 0.6385], ["Ho", 0.7083, 0.4724, 0.3225], ["O", 0.5022, 0.3354, 0.2887], ["O", 0.4975, 0.6044, 0.5125], ["Ho", 0.2981, 0.7001, 0.7942], ["Ho", 0.8024, 0.3309, 0.4267], ["O", 0.7419, 0.9068, 0.8463], ["Ho", 0.8017, 0.1101, 0.5899], ["O", 0.7091, 0.2537, 0.6064], ["Ho", 0.6949, 0.0898, 0.3201], ["O", 0.957, 0.6206, 0.3285], ["Ho", 0.3136, 0.0036, 0.5719], ["Ho", 0.9809, 0.8998, 0.534], ["Ho", 0.5329, 0.4924, 0.6829], ["Ho", 0.4317, 0.979, 0.4153], ["Ho", 0.623, 0.008, 0.8295], ["O", 0.079, 0.548, 0.816], ["O", 0.9715, 0.2654, 0.6545], ["O", 0.5354, 0.8373, 0.7625], ["O", 0.6823, 0.4342, 0.4115], ["O", 0.7973, 0.473, 0.8268], ["O", 0.945, 0.2205, 0.2875], ["O", 0.8299, 0.4292, 0.511], ["O", 0.2443, 0.7808, 0.5693], ["Ho", 0.2407, 0.1437, 0.6818], ["Ho", 0.7105, 0.9548, 0.4596], ["O", 0.0568, 0.7896, 0.4777], ["O", 0.8664, 0.9439, 0.6021], ["O", 0.4718, 0.8091, 0.4441], ["O", 0.2701, 0.5626, 0.3118], ["O", 0.4263, 0.6247, 0.8417], ["O", 0.9204, 0.9462, 0.2472], ["Ho", 0.8974, 0.347, 0.8347], ["O", 0.777, 0.8042, 0.4863], ["O", 0.5743, 0.863, 0.2756], ["O", 0.0314, 0.4206, 0.4015], ["O", 0.3513, 0.44, 0.4073], ["O", 0.7329, 0.188, 0.8941], ["Ho", 0.0792, 0.7998, 0.3902], ["O", 0.0417, 0.5499, 0.6175], ["O", 0.6591, 0.1078, 0.4104], ["Ho", 0.3019, 0.0074, 0.8127], ["O", 0.617, 0.9036, 0.5525], ["O", 0.6878, 0.0319, 0.6712], ["O", 0.4656, 0.2038, 0.8587], ["O", 0.2601, 0.7755, 0.3705], ["Ho", 0.3455, 0.8011, 0.285], ["O", 0.2637, 0.0311, 0.3867], ["O", 0.865, 0.7929, 0.7791], ["O", 0.4343, 0.6258, 0.6128], ["O", 0.9667, 0.868, 0.3367], ["O", 0.3956, 0.1544, 0.7426], ["Ho", 0.722, 0.8026, 0.3038], ["O", 0.7103, 0.1971, 0.7703], ["O", 0.7828, 0.9728, 0.3644], ["O", 0.6681, 0.7251, 0.684], ["Ho", 0.0049, 0.7772, 0.2592], ["Ho", 0.9546, 0.997, 0.8195], ["Ho", 0.3866, 0.4113, 0.567], ["O", 0.1848, 0.8188, 0.763], ["H", 0.7033, 0.5959, 0.2177], ["H", 0.9081, 0.9851, 0.2127], ["H", 0.1273, 0.6028, 0.2058], ["H", 0.986, 0.2016, 0.2551], ["H", 0.1258, 0.9723, 0.9047], ["H", 0.3938, 0.5262, 0.846], ["H", 0.6651, 0.2164, 0.9031], ["H", 0.4669, 0.2076, 0.8993]]}, "definitions": "The barrier for holes is the channel's valence edge less the insulator's, and that for electrons is the insulator's conduction edge less the channel's. By our own rule, the glass's valence edge passes over one filled level for every 20 anions, which in oxides usually puts it 0.2 to 0.7 eV under the highest, and with nitrogen can put it further. Its conduction edge passes over up to as many empty levels that are spread over fewer than ten atoms.", "run_times": ["r²SCAN and HSE06 on the channel in our DFT code, 2 runs (3 to 12 atoms): 8 to 30 s each on 16 vCPUs (AMD EPYC, Intel Xeon).", "melt, quench and vibrations of the glass with PET-MAD, 6 runs (95 atoms): 888 to 1,069 s each on 4 vCPUs (Intel Xeon).", "r²SCAN relaxation of the glass in our DFT code, 6 runs (95 atoms): 86 to 418 s each on 16 vCPUs (AMD EPYC).", "levels of the glass in our DFT code, once with HSE06 and twice with dielectric-dependent PBE0, 6 runs (95 atoms): 182 to 625 s each on 16 vCPUs (AMD EPYC, Intel Xeon).", "melt and quench of the film with PET-MAD, 16 runs (117 atoms): 702 to 1,841 s each on 4 vCPUs (AMD EPYC, Intel Xeon).", "relaxation of the sheet on the film with PET-MAD and D3, 16 runs (153 atoms): 161 to 527 s each on 4 vCPUs (AMD EPYC, Intel Xeon).", "r²SCAN+rVV10 relaxation of the stack in our DFT code, 16 runs (153 atoms): 70 to 202 s each on 16 vCPUs (AMD EPYC, Intel Xeon)."]}